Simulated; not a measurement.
{"formula": "TaMnB3", "space_group": "Cmcm", "property": "magnetocrystalline anisotropy and orbital moments", "method": {"name": "r²SCAN with spin–orbit coupling, in the projected form, by second variation, summed by tetrahedra", "program": "dft", "known_error": "On 20 ferromagnetic metals in our tests, given their measured structures and orders, it had the measured easy direction for 16 and the anisotropy constant within a factor of two for 10, but another order can reverse its sign. r²SCAN has no unique form for spins that can tilt. On 60 random magnets with small cells, in the DFT code but with smearing, older PAW data and coarser k-meshes, the spin–orbit part in its multicollinear form, which we trust less, differed from the projected form's by a median of 21%, and had the other sign for 6. In the projected form, second variation came within 10% of self-consistent runs for 56 of the 58 of those that had both."}, "notes": ["With so heavy an element, second variation can be a third off a self-consistent result.", "The anisotropy is for 0 K, and includes the dipolar energy. We haven't tested the orbital moments against measurements.", "An element's sites are numbered as they come in the structure.", "The remaining notes are on the crystal's structure and ground state.", "r²SCAN can give a metal moments that are too large, or that the real one lacks, and can choose the wrong order."], "values": {"anisotropy_constant_MJ_per_m3": 1.21, "anisotropy_energy_meV_per_magnetic_atom": 0.34, "easy_axis": "c", "hard_axis": "b", "direction_is_clear_of_the_k_point_error": true, "orbital_moments_μB": {"spins along c": {"Ta": -0.009, "Mn": 0.034}, "spins along a": {"Ta": -0.002, "Mn": 0.041}}}, "structure": {"cell": {"a": 3.197, "b": 18.258, "c": 3.049}, "sites": [["Ta", "4c", 0, 0.0739, 0.25], ["Mn", "4c", 0, 0.7943, 0.25], ["B", "4c", 0, 0.3749, 0.25], ["B", "4c", 0, 0.4752, 0.25], ["B", "4c", 0, 0.677, 0.25]], "relaxed_in": "r²SCAN", "starting_structure": "a calculated one from the Open Quantum Materials Database"}, "ground_state": {"method": "r²SCAN", "program": "dft", "energy_above_hull_meV_per_atom": 16, "magnetic_order": "antiferromagnetic"}, "notes_on_the_results": {"notes": ["In the calculated order, spins are parallel out to 7.08 Å, and opposed in all of the Mn–Mn pairs at 7.66 Å and in none at 7.95 Å. The real crystal's pattern can be another.", "Spin–orbit coupling is added to the collinear state by second variation. In r²SCAN the spin moments within atomic spheres are Ta ±0.05, Mn ±2.26, B3 ±0.07 μB.", "The easiest direction is c. Spins along a cost 0.336 meV per magnetic atom more, and along b, the hardest, 0.376. The barrier between the first two is K = 1.21 MJ/m³, to within about 0.08 from the k-points and how they are summed.", "In meV per magnetic atom, the energy along a less that along c is made of +0.310 from spin–orbit coupling in second variation with smearing, +0.026 from removing the smearing and +0.001 from the dipolar fields between the atoms (without a sample's shape). Half the change in each element's spin–orbit energy is Ta +0.188, Mn +0.107, B +0.000. That splits what two elements cause together equally between them, and would add up to the first part if second order were exact.", "Orbital moments are means over a site's atoms, projected on orthogonalised (Löwdin) atomic orbitals, in second variation, and positive where parallel to the atom's spin.", "The dipolar part is summed over the spin density of the run without spin–orbit coupling. It leaves out each atom's field on itself, taking an atom to be all the points that lie nearest to it. With touching spheres as the atoms, it would be +0.003 meV per magnetic atom, in place of +0.001.", "In its projected form, r²SCAN sees the spin density only along the direction that is being tested, so a tilt of the spins away from that direction has no exchange field.", "The finest k-mesh has 6,480 points. The directions' energies are summed on it by tetrahedra, which have no smearing but converge more slowly with the k-mesh. The density, the spin and orbital moments and the elements' shares have a Gaussian smearing of 0.1 eV. The PAW data and the cutoff, of 528 eV, are the defaults of the DFT code."]}, "run_times": {"this_property": ["r²SCAN single point (20 atoms, 240 k-points, spin-polarised): 21 s on 8 vCPUs (Intel Xeon).", "NumPy and SciPy, dipolar sum over the spin density: 5 s on 8 vCPUs (Intel Xeon).", "r²SCAN single point with force-theorem magnetic anisotropy, continued from the converged state, 2 runs (20 atoms, 240 k-points, spin-polarised): 4.9 min (1,920-point k-mesh for the non-self-consistent bands) and 13 min (6,480-point k-mesh for the non-self-consistent bands) on 8 vCPUs (Intel Xeon).", "Together these used 2.4 vCPU-hours."]}}